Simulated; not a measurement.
{"formula": "Ti3Ir5", "space_group": "Cmmm", "property": "Mössbauer parameters", "of": {"nucleus": "193Ir"}, "method": {"name": "r²SCAN", "program": "dft", "known_error": "These runs use's own PAW data, which differ from the ground state's."}, "notes": ["Spin–orbit coupling is left out, which can move the gradients at and beside Ir. In our tests it moved some heavy elements' by next to nothing, and Bi's in Bi₂Se₃ by over half."], "structure": {"cell": {"a": 7.204, "b": 8.071, "c": 4.022}, "sites": [["Ti", "2a", 0, 0, 0], ["Ti", "4j", 0, 0.2854, 0.5], ["Ir", "2b", 0.5, 0, 0], ["Ir", "4e", 0.25, 0.25, 0], ["Ir", "4h", 0.2209, 0, 0.5]], "relaxed_in": "r²SCAN", "starting_structure": "a calculated one from the Alexandria database"}, "values": {"sites": {"Ir1": {"isomer_shift_mm_per_s": 0.7, "quadrupole_splitting_mm_per_s": 2.79, "Vzz_1e21_V_per_m2": 17.2, "asymmetry": 0.58, "Vzz_axis": "along c"}, "Ir2": {"isomer_shift_mm_per_s": 0.93, "quadrupole_splitting_mm_per_s": -2.5, "Vzz_1e21_V_per_m2": -15.2, "asymmetry": 0.66, "Vzz_axis": "at 18° to its shortest bond (to Ir)"}, "Ir3": {"isomer_shift_mm_per_s": 0.77, "quadrupole_splitting_mm_per_s": 1.35, "Vzz_1e21_V_per_m2": 8.3, "asymmetry": 0.58, "Vzz_axis": "along a"}}, "mean_isomer_shift_mm_per_s": 0.82}, "ground_state": {"method": "r²SCAN", "program": "dft", "energy_above_hull_meV_per_atom": 0, "magnetic_order": "none"}, "notes_on_the_results": {"notes": ["The parameters are for atoms at rest. Velocities are for the γ ray of 73 keV. The splitting has the sign of eQVzz, for the ground level's tabulated quadrupole moment Q of +751 mb (Stone, IAEA, INDC(NDS)-0833, 2021). A site's number counts its element's sites in the structure's order.", "By Löwdin's projections in the DFT code, Ir1's d orbitals hold 7.94 electrons, and dxy + dx²−y² − (dxz + dyz)/2 − dz² is −0.02, with z along the axis of Vzz; Ir2's d orbitals hold 7.99 electrons, and dxy + dx²−y² − (dxz + dyz)/2 − dz² is +0.06, with z along the axis of Vzz; Ir3's d orbitals hold 7.98 electrons, and dxy + dx²−y² − (dxz + dyz)/2 − dz² is −0.02, with z along the axis of Vzz. These counts move charge from anions to cations, so they compare only between sites with like neighbours, and to about 0.03 electron. A positive imbalance makes Vzz more positive, but uneven p orbitals, which aren't counted, often outweigh it.", "The isomer shift is against Ir metal, from the density at the nucleus by a straight line that is fitted to the measured shifts of 7 sites. So few sites make the known error itself unsure, and five of them are complex ions, which we calculated in salts of our own choice."]}, "run_times": {"this_property": ["r²SCAN single point with electric field gradients (8 atoms, 3,380 k-points): 3.2 min on 4 vCPUs (Intel Xeon).", "r²SCAN single point with electric field gradients on a coarser k-mesh as a check (8 atoms, 1,600 k-points): 86 s on 4 vCPUs (Intel Xeon).", "r²SCAN single point (8 atoms, 792 k-points): 17 s on 4 vCPUs (AMD EPYC).", "Together these used 20 vCPU-minutes."]}}